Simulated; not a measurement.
{"formula": "Sr3Rh2Au2Ge4", "space_group": "Immm", "property": "Mössbauer parameters", "of": {"nucleus": "197Au"}, "method": {"name": "r²SCAN", "program": "dft", "known_error": "Those of linear gold(I) were 11 to 38% too small, and those of square-planar gold(III) up to 1.9 mm/s off, most of all where the measured one is near zero."}, "notes": ["Spin–orbit coupling is left out, which can move the gradients at and beside Au. In our tests it moved some heavy elements' by next to nothing, and Bi's in Bi₂Se₃ by over half.", "The line was fitted to shifts from −1.47 to +2.45 mm/s, so one outside that range may be further off."], "values": {"sites": {"Au": {"isomer_shift_mm_per_s": null, "quadrupole_splitting_mm_per_s": 4.24, "Vzz_1e21_V_per_m2": 39.9, "asymmetry": 0.1, "Vzz_axis": "along a"}}}, "structure": {"cell": {"a": 4.315, "b": 4.362, "c": 25.59}, "sites": [["Sr", "2a", 0, 0, 0], ["Sr", "4j", 0.5, 0, 0.3516], ["Rh", "4i", 0, 0, 0.2496], ["Au", "4j", 0.5, 0, 0.1003], ["Ge", "4i", 0, 0, 0.4519], ["Ge", "4j", 0.5, 0, 0.2025]], "relaxed_in": "r²SCAN", "starting_structure": "a calculated one from the Open Quantum Materials Database"}, "ground_state": {"method": "r²SCAN", "program": "dft", "energy_above_hull_meV_per_atom": 5, "magnetic_order": "none"}, "notes_on_the_results": {"notes": ["The parameters are for atoms at rest. Velocities are for the γ ray of 77.3 keV. The splitting has the sign of eQVzz, for the ground level's tabulated quadrupole moment Q of +547 mb (Stone, IAEA, INDC(NDS)-0833, 2021).", "At Au the isomer shift comes out as +4.68 mm/s.", "By Löwdin's projections in the DFT code, Au's d orbitals hold 9.60 electrons, and dxy + dx²−y² − (dxz + dyz)/2 − dz² is −0.06, with z along the axis of Vzz. These counts move charge from anions to cations, so they compare only between sites with like neighbours, and to about 0.03 electron. A positive imbalance makes Vzz more positive, but uneven p orbitals, which aren't counted, often outweigh it.", "The isomer shift is against a source in Pt, from the density at the nucleus by a straight line that is fitted to the measured shifts of 12 sites. It misses those by nearly a fifth of their range, so the shift isn't given as a value."]}, "run_times": {"this_property": ["r²SCAN single point with electric field gradients (11 atoms, 880 k-points): 84 s on 4 vCPUs (Intel Xeon).", "r²SCAN single point with electric field gradients on a coarser k-mesh as a check (11 atoms, 400 k-points): 44 s on 4 vCPUs (Intel Xeon).", "r²SCAN single point (11 atoms, 400 k-points): 60 s on 4 vCPUs (AMD EPYC).", "Together these used 13 vCPU-minutes."]}}